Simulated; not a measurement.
{"formula": "NdTaO4", "space_group": "C2/c", "property": "Bader charges", "method": {"name": "r²SCAN, with Bader's analysis of the density", "program": "our DFT code", "known_error": "In our tests on ten compounds of lanthanides with 4f in the core, our DFT code's charge on the lanthanide was 0.03 to 0.08 e higher than VASP's, and no other element's differed by more."}, "notes": ["Sites are numbered by element in the order of the structure's list, and are given only where an element's atoms differ by 0.05 e or more.", "A Bader charge is not an oxidation state: in a salt it's usually smaller, and in an alloy it also counts how the atoms share the space.", "Our own script averages the atoms' charges, and gives any maximum of the density on a bond between two like atoms of a non-metal or metalloid to those atoms.", "The values leave out spin–orbit coupling.", "The remaining notes are on the crystal's structure and ground state.", "Nd is calculated as trivalent, with its 4f electrons held in the core, so their moment and levels are left out. Its PAW file is pslibrary's, regenerated with an added f projector that was set by agreement with VASP.", "The gap in r²SCAN is usually too narrow, but the 4f levels that are left out, above all Pr's and Tb's, can really lie inside a wide gap, and make the real one narrower still.", "The ground state's values with spin–orbit coupling are our DFT code's without it, plus the changes that VASP finds in r²SCAN, since our DFT code can't add it with our PAW files that hold 4f electrons in the core."], "structure": {"cell": {"a": 7.175, "b": 11.302, "c": 5.135, "beta": 130.03}, "sites": [["Nd", "4e", 0, 0.1316, 0.25], ["Ta", "4e", 0, 0.5995, 0.25], ["O", "8f", 0.15, 0.294, 0.6602], ["O", "8f", 0.2356, 0.4684, 0.1993]], "relaxed_in": "r²SCAN", "starting_structure": "a measured one from the Crystallography Open Database"}, "values": {"mean_charges_e": {"Nd": 2.29, "Ta": 2.94, "O": -1.31}, "charges_of_unlike_sites_e": {"O1": -1.27, "O2": -1.34}, "mean_basin_volumes_Å3": {"Nd": 15.7, "Ta": 9.7, "O": 13.6}}, "ground_state": {"method": "r²SCAN", "program": "our DFT code", "energy_above_hull_meV_per_atom": 0, "magnetic_order_without_4f_moments": "none"}, "run_times": {"this_property": ["Our DFT code, r²SCAN single point with Bader charges (12 atoms, 256 k-points): 24 s on 4 vCPUs (AMD EPYC)."]}}